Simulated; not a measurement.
{"formula": "YMnRuSi2", "space_group": "I-4m2", "property": "electric field gradients and quadrupole couplings", "method": {"name": "r²SCAN", "program": "dft", "known_error": "In our tests on 74 crystals, none a known magnet or with a U, 83 quadrupole couplings lay typically 10% from the measured ones, but small ones can be far off, and in four salts with nearly degenerate d orbitals Fe's Mössbauer splittings were mostly 1.6 to 3 times too large."}, "notes": ["The gradients are for atoms at rest. Vzz is the tensor's principal value of largest size. A coupling is the size of eQVzz/h, for the isotope's tabulated quadrupole moment Q (Stone, IAEA, INDC(NDS)-0833, 2021).", "The gradients are those of the magnetic state, whose order, uneven filling of the orbitals or slight distortion can give a site a gradient or an asymmetry that the structure's symmetry forbids. Where it makes a site's atoms differ, the largest is given. An NQR line leaves out the hyperfine field of that order, which would split it.", "The remaining notes are on the crystal's structure and ground state.", "r²SCAN can give a metal moments that are too large, or that the real one lacks, and can choose the wrong order."], "caution": "Some of these results are doubtful; see the notes after them.", "values": {"sites": {"Y": {"Vzz_1e21_V_per_m2": -4.32, "asymmetry": 0.0}, "Mn": {"Vzz_1e21_V_per_m2": 2.25, "asymmetry": 0.0, "Vzz_axis": "along c", "isotope": "55Mn", "quadrupole_coupling_size_MHz": 18.0, "highest_NQR_line_MHz": 5.39}, "Ru": {"Vzz_1e21_V_per_m2": 1.51, "asymmetry": 0.0, "isotope": "101Ru", "quadrupole_coupling_size_MHz": 16.7, "highest_NQR_line_MHz": 5.02}, "Si": {"Vzz_1e21_V_per_m2": 1.62, "asymmetry": 0.29}}}, "structure": {"cell": {"a": 3.979, "c": 10.292}, "sites": [["Y", "2a", 0, 0, 0], ["Mn", "2c", 0, 0.5, 0.25], ["Ru", "2d", 0, 0.5, 0.75], ["Si", "4e", 0, 0, 0.3806]], "relaxed_in": "r²SCAN", "starting_structure": "a calculated one from the Open Quantum Materials Database"}, "ground_state": {"method": "r²SCAN", "program": "dft", "energy_above_hull_meV_per_atom": 0, "magnetic_order": "ferromagnetic"}, "notes_on_the_results": {"notes": ["By Löwdin's projections, Mn's d orbitals hold 5.72 electrons, and dxy + dx²−y² − (dxz + dyz)/2 − dz² is −0.02, with z along the axis of Vzz. These counts move charge from anions to cations, so they compare only between sites with like neighbours, and to about 0.03 electron. A positive imbalance makes Vzz more positive, but uneven p orbitals, which aren't counted, often outweigh it.", "At Y, Ru and Si, a coarser mesh of k-points may change the gradient by up to a quarter, or by 0.04 × 10²¹ V/m² where it is small."]}, "run_times": {"this_property": ["r²SCAN single point with electric field gradients (5 atoms, 5,400 k-points, spin-polarised): 44 s on 16 vCPUs (AMD EPYC).", "r²SCAN single point with electric field gradients (5 atoms, 2,304 k-points, spin-polarised): 65 s on 4 vCPUs (AMD EPYC).", "r²SCAN single point (5 atoms, 1,125 k-points, spin-polarised): 47 s on 4 vCPUs (AMD EPYC).", "Together these used 19 vCPU-minutes."]}}